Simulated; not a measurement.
{"conductor": "Rh (fcc)", "grain_boundary": "asymmetric 52.2° boundary (3 -4 0)/(2 -11 10) (Σ75)", "guest": "O", "series": ["O at the asymmetric 52.2° boundary (3 -4 0)/(2 -11 10) (Σ75) of Rh (fcc)", "1.85 guests per nm² at the asymmetric 52.2° boundary (3 -4 0)/(2 -11 10) (Σ75) of Rh (fcc)"], "method_of_the_energies": "Plane-wave PAW DFT in our DFT code, at 0 K, without vibrations or spin–orbit coupling. The periodic cell has 236 atoms, and two boundaries about 15 Å apart, which an inversion makes alike. r²SCAN relaxed its atoms (to 0.015 eV/Å, on a coarser mesh, and without the program's test for saddles) and its third vector. The energies are single points on a mesh of 20 k-points in the whole zone, in a single layer along the normal, with a Gaussian smearing of 0.15 eV extrapolated to none, and with the search for lower electronic states on. Those in PBEsol and RPBE are on r²SCAN's structures, scaled evenly to each method's own bulk volume. The plane waves fade out smoothly around 540 eV in r²SCAN, 510 eV in PBEsol and 510 eV in RPBE. The segregation energy is the mean cost of moving a guest to the boundary from the perfect crystal, so a negative one favours the boundary. In the perfect crystal the guest has the lowest of 3 forms that r²SCAN relaxed, in holes that a learned potential proposed or in an atom's place. That cell is fixed, and has 144 sites and 72 k-points. Any of the host's atoms that are gained or lost count at the bulk's energy. The clean boundary has the same cutoffs and k-points.", "method_of_the_resistance": "Landauer transmission at zero bias between two semi-infinite perfect crystals, from plane-wave PAW DFT in our DFT code, in r²SCAN, PBEsol and LAK (the meta-GGA of Lebeda, Aschebrock and Kümmel), all on one structure. The junction's potential comes from a slab of 353 atoms, with about 15 Å or more of each crystal, k-points that span 38 Å or more, a Gaussian smearing of 0.1 eV and no search for lower electronic states. Each crystal's potential comes from a bulk run of its own. The plane waves fade out smoothly around 540 eV in r²SCAN, 510 eV in PBEsol and 570 eV in LAK. The conductance per area, G, is averaged over the electrons' energies at 300 K, with the atoms at rest, and is summed over 52 inequivalent k-points in r²SCAN, on a fixed mesh of 10×10. With G₁ and G₂ the perfect crystals' ballistic conductances, the specific resistance is 1/G − (1/G₁ + 1/G₂)/2, a formula that takes the arriving electrons' directions to be randomised. 1 fΩ m² is 10⁻¹⁵ Ω m². The junction is one boundary of the periodic cell, cut midway to the next on each side, and not relaxed again. The program's second, refined self-consistent run was left out.", "structure_found_by": "The clean boundary is the lowest that r²SCAN relaxed after a search on learned potentials. Each of its repeats was given 2 guests. 2 independent searches, and one more from their best, made 4,343 trials on the learned NEP89 and PET-MAD-XS, many with annealing, that varied the guests' places and the host's atoms. The learned PET-MAD ranked the best, and another learned potential annealed the lowest again. r²SCAN relaxed 11 candidates, and this is the lowest that ended soundly, as the relaxation's mesh ranked them. No larger repeat was tried, and the search kept the boundary to a layer about 10 Å thick. The host could rebuild, so the added resistance includes any change of the host's own form, and the segregation energy any gain that the clean boundary's search had missed.", "tests": "For three lone O and C atoms at such boundaries in Ru and Cu, finer meshes at the boundary changed the segregation energy by at most 0.025 eV (2.5%). A finer sum over k-points, with 15 Å of each crystal in place of 11, changed the added resistance by at most 3% of itself. Thicker grains weren't tested with a guest. Without one, grains about 1.7 times as thick changed the resistance by 7% in MoSi2, by 4% in Cu and by under 2% in seven other conductors. On 15 ordered grain boundaries in 11 conductors, 25 Å of each crystal in the slab changed the resistance by at most 0.5%. As a second code, SIESTA with TBtrans repeated 21 of our smaller general boundaries and faults in PBEsol, on the same structures and by the same formula. Of those, 9 had guests, and all were drawn at random. Our DFT code's whole resistance differed from SIESTA's by a median 0.9%, and by at most 19%.", "lab_check": "We found no usable measurement of what a known amount of an impurity adds to a boundary's resistance. On elemental metals' clean boundaries this method missed its lab check, as in earlier studies, since real polycrystals resisted up to several times as much. These energies haven't been compared with measurements.", "geometry": {"chosen": "At random, from the boundaries with unlike planes on the two sides that fit a small periodic cell, are turned by over 15° and lie over 10° from a symmetric one, leaving out those near Σ3 to Σ11. It stands for a general boundary, but isn't a draw from a real film's.", "lower grain": {"plane": "(3 -4 0)", "along_x": "[4 3 1]"}, "upper grain": {"plane": "(2 -11 10)", "along_x": "[5 0 -1]"}, "disorientation_deg": 52.2, "that_smallest_equivalent_rotation's_axis_from_the_boundary's_normal_deg": 90, "sigma": 75, "largest_strain_of_either_grain_in_the_plane_percent": 0.0, "r²SCAN_lattice_constants_A": [3.801, 3.801, 3.801]}, "doubts": ["Some of these results are doubtful; see the notes after them."], "guests_per_nm2": 1.85, "segregation_energy_eV": {"r²SCAN": -1.84, "PBEsol": -1.96, "RPBE": -1.74}, "resistance": {"r²SCAN": {"specific_resistance_fOhm_m2": 0.468, "conductance_per_fOhm_m2": 1.114, "perfect_crystal's_ballistic_conductance_per_fOhm_m2": {"lower grain": 2.34, "upper grain": 2.32}, "percent_of_channels_reflected": {"lower grain": 52.4, "upper grain": 51.9}, "percent_that_must_reflect_for_want_of_a_channel_at_the_same_wavevector_of_this_cell": {"lower grain": 3.0, "upper grain": 2.0}, "change_in_the_resistance_on_every_other_k_point_percent": 0.6}, "PBEsol": {"specific_resistance_fOhm_m2": 0.473, "conductance_per_fOhm_m2": 1.105, "perfect_crystal's_ballistic_conductance_per_fOhm_m2": {"lower grain": 2.33, "upper grain": 2.3}, "percent_of_channels_reflected": {"lower grain": 52.5, "upper grain": 52.0}, "percent_that_must_reflect_for_want_of_a_channel_at_the_same_wavevector_of_this_cell": {"lower grain": 3.0, "upper grain": 2.0}, "change_in_the_resistance_on_every_other_k_point_percent": 0.4}, "LAK": {"specific_resistance_fOhm_m2": 0.462, "conductance_per_fOhm_m2": 1.125, "perfect_crystal's_ballistic_conductance_per_fOhm_m2": {"lower grain": 2.35, "upper grain": 2.33}, "percent_of_channels_reflected": {"lower grain": 52.2, "upper grain": 51.8}, "percent_that_must_reflect_for_want_of_a_channel_at_the_same_wavevector_of_this_cell": {"lower grain": 3.0, "upper grain": 2.0}, "change_in_the_resistance_on_every_other_k_point_percent": 0.2}}, "its_range_across_methods_as_percent_of_their_mean": 2.3, "resistivity_that_one_such_boundary_across_a_line_every_10_nm_would_add_uOhm_cm": {"r²SCAN": 4.68, "PBEsol": 4.73, "LAK": 4.62}, "the_clean_boundary": {"r²SCAN_energy_J_m2": 1.53, "specific_resistance_fOhm_m2": {"r²SCAN": 0.414, "PBEsol": 0.423, "LAK": 0.403}}, "added_resistance": {"fOhm_m2": {"r²SCAN": 0.055, "PBEsol": 0.049, "LAK": 0.059}, "as_percent_of_the_clean": {"r²SCAN": 13.2, "PBEsol": 11.6, "LAK": 14.7}, "agreement": "Every method has the resistance rise.", "fOhm_m2_on_every_other_k_point": {"r²SCAN": 0.056, "PBEsol": 0.049, "LAK": 0.06}}, "the_boundary": {"about": "In r²SCAN, against the perfect crystal with as many atoms. An atom is disturbed if its dozen or so nearest neighbours lie, as a root mean square, over 0.27 Å from their places on either side. Those counts, the distances and the holes are of the host's atoms alone. A guest's neighbours reach to 1.25 times its shortest bond to another element, allowing for the atoms' sizes.", "guests": [{"height_over_the_boundary's_plane_A": 0.5, "neighbours_A": [["Rh", 2.02], ["Rh", 2.03], ["Rh", 2.09], ["Rh", 2.09]], "Voronoi_volume_A3": 12.4, "Bader_charge_e": -0.87}, {"height_over_the_boundary's_plane_A": -0.7, "neighbours_A": [["Rh", 2.0], ["Rh", 2.03], ["Rh", 2.04], ["Rh", 2.06]], "Voronoi_volume_A3": 11.8, "Bader_charge_e": -0.88}], "the_guest_in_the_bulk": {"sort": "an added atom", "neighbours_A": [["Rh", 1.91], ["Rh", 1.91], ["Rh", 1.91], ["Rh", 1.91]], "Voronoi_volume_A3": 10.2, "Bader_charge_e": -0.87}, "host's_atoms_gained_by_each_repeat": -1, "with_the_guests": {"repeat's_area_A2": 108.3, "excess_volume_A3_per_A2": 0.44, "disturbed_atoms_per_nm2": 37.8, "thickness_of_their_layer_A": 7.3, "change_in_pairs_within_3.24_A_per_nm2": {"Rh–Rh": -23.1}, "shortest_distances_A": {"Rh–Rh": {"here": 2.44, "in_the_bulk": 2.69}}, "roomiest_hole's_distance_to_its_atoms_A": {"here": 2.38, "in_the_bulk": 1.9}}, "clean": {"repeat's_area_A2": 108.3, "excess_volume_A3_per_A2": 0.29, "disturbed_atoms_per_nm2": 36.0, "thickness_of_their_layer_A": 7.5, "change_in_pairs_within_3.24_A_per_nm2": {"Rh–Rh": -22.2}, "shortest_distances_A": {"Rh–Rh": {"here": 2.46, "in_the_bulk": 2.69}}, "roomiest_hole's_distance_to_its_atoms_A": {"here": 2.19, "in_the_bulk": 1.9}}}, "structure": {"repeat_in_the_plane_A": [[9.6897, 0.0, 0.0], [2.2361, 11.1804, 0.0]], "lower_crystal": {"fills_the_heights_below_A": 0.0, "vectors_A": [[0.7454, 3.7268, 0.0], [-8.9443, 3.7268, 0.0], [-2.6088, 0.5218, 0.3801]], "atoms_A": [["Rh", 8.385, 10.92, -0.19]]}, "atoms_between_A": [["Rh", 3.535, 0.262, 0.177], ["Rh", 5.032, 7.713, 0.181], ["Rh", 4.291, 3.986, 0.199], ["Rh", 1.678, 4.505, 0.554], ["Rh", 2.425, 8.238, 0.572], ["Rh", 0.935, 0.786, 0.58], ["Rh", 9.501, 8.757, 0.945], ["Rh", 8.755, 5.031, 0.95], ["Rh", 8.018, 1.307, 0.954], ["Rh", 5.4, 1.821, 1.324], ["Rh", 6.894, 9.28, 1.336], ["Rh", 6.156, 5.556, 1.336], ["Rh", 4.285, 9.802, 1.698], ["Rh", 3.536, 6.073, 1.705], ["Rh", 2.8, 2.352, 1.717], ["Rh", 11.364, 10.324, 2.078], ["Rh", 10.613, 6.595, 2.083], ["Rh", 9.878, 2.876, 2.091], ["Rh", 8.754, 10.856, 2.466], ["Rh", 7.262, 3.375, 2.468], ["Rh", 8.015, 7.129, 2.484], ["Rh", 5.4, 7.637, 2.827], ["Rh", 3.91, 0.192, 2.837], ["Rh", 4.655, 3.912, 2.843], ["Rh", 2.779, 8.163, 3.212], ["Rh", 2.048, 4.447, 3.229], ["Rh", 1.312, 0.708, 3.23], ["Rh", 8.381, 1.23, 3.599], ["Rh", 9.86, 8.707, 3.601], ["Rh", 9.116, 4.948, 3.61], ["Rh", 6.525, 5.466, 3.974], ["Rh", 7.268, 9.221, 4.01], ["Rh", 5.759, 1.738, 4.016], ["Rh", 4.652, 9.734, 4.328], ["Rh", 3.908, 5.999, 4.37], ["Rh", 3.168, 2.287, 4.399], ["Rh", 0.55, 2.775, 4.73], ["Rh", 10.967, 6.521, 4.734], ["Rh", 2.063, 10.281, 4.752], ["Rh", 7.605, 3.284, 5.142], ["Rh", 9.142, 10.772, 5.146], ["Rh", 8.405, 7.078, 5.157], ["Rh", 5.81, 7.543, 5.445], ["Rh", 4.283, 0.091, 5.504], ["Rh", 5.028, 3.834, 5.513], ["Rh", 3.191, 8.101, 5.813], ["Rh", 2.355, 4.372, 5.848], ["Rh", 1.695, 0.639, 5.974], ["Rh", 10.308, 8.634, 6.191], ["Rh", 8.755, 1.144, 6.254], ["Rh", 9.464, 4.841, 6.275], ["Rh", 6.917, 5.372, 6.581], ["Rh", 6.048, 1.622, 6.687], ["Rh", 5.096, 9.484, 6.896], ["Rh", 7.81, 9.308, 6.94], ["Rh", 4.402, 6.023, 7.046], ["Rh", 3.487, 2.372, 7.089], ["Rh", 0.8, 2.761, 7.336], ["Rh", 2.433, 10.168, 7.428], ["O", 2.537, 5.389, 7.559], ["Rh", 9.076, 6.891, 7.72], ["Rh", 7.819, 3.259, 7.815], ["Rh", 2.079, 7.317, 8.004], ["Rh", 6.465, 7.408, 8.043], ["Rh", 4.034, 0.113, 8.104], ["Rh", 7.66, 0.648, 8.501], ["Rh", 10.076, 9.208, 8.713], ["O", 4.237, 3.361, 8.766], ["Rh", 1.03, 4.794, 8.826], ["Rh", 5.787, 4.762, 8.893], ["Rh", 1.717, 1.183, 8.955], ["Rh", 4.259, 9.83, 9.24], ["Rh", 5.597, 1.982, 9.322], ["Rh", 4.433, 7.211, 9.403], ["Rh", 7.974, 10.411, 9.662], ["Rh", 8.429, 5.123, 9.742], ["Rh", 9.154, 2.452, 9.883], ["Rh", 8.24, 7.821, 9.911], ["Rh", 11.708, 10.943, 10.119], ["Rh", 2.322, 8.345, 10.363], ["Rh", 3.028, 3.08, 10.371], ["Rh", 2.701, 5.723, 10.489], ["Rh", 3.513, 0.35, 10.672], ["Rh", 6.065, 8.864, 10.818], ["Rh", 6.398, 6.259, 10.967], ["Rh", 6.823, 3.569, 11.049], ["Rh", 7.24, 0.911, 11.103], ["Rh", 9.791, 9.43, 11.335], ["Rh", 10.132, 6.76, 11.394], ["Rh", 10.499, 4.118, 11.439], ["Rh", 1.254, 1.453, 11.604], ["Rh", 3.856, 9.98, 11.842], ["Rh", 4.172, 7.32, 11.983], ["Rh", 4.557, 4.638, 11.996], ["Rh", 4.961, 2.008, 12.1], ["Rh", 7.577, 10.524, 12.315], ["Rh", 7.939, 7.85, 12.477], ["Rh", 8.296, 5.198, 12.512], ["Rh", 8.696, 2.531, 12.624], ["Rh", 11.293, 11.068, 12.812], ["Rh", 1.966, 8.413, 12.976], ["Rh", 2.326, 5.742, 13.061], ["Rh", 2.702, 3.088, 13.094], ["Rh", 3.093, 0.436, 13.321], ["Rh", 5.701, 8.967, 13.481], ["Rh", 6.059, 6.299, 13.581], ["Rh", 6.435, 3.637, 13.656], ["Rh", 6.819, 0.99, 13.793], ["Rh", 9.421, 9.507, 13.978], ["Rh", 9.794, 6.839, 14.075], ["Rh", 10.166, 4.176, 14.156], ["Rh", 0.859, 1.526, 14.291], ["Rh", 3.459, 10.057, 14.489], ["Rh", 3.834, 7.396, 14.607], ["Rh", 4.203, 4.717, 14.67], ["Rh", 4.578, 2.07, 14.802], ["Rh", 7.191, 10.611, 14.975], ["Rh", 7.561, 7.948, 15.109]], "upper_crystal": {"fills_the_heights_above_A": 15.138, "vectors_A": [[9.6897, 0.0, 0.0], [2.2361, 11.1804, 0.0], [0.3727, -2.6585, 0.1267]], "atoms_A": [["Rh", 7.936, 5.278, 15.201]]}}, "notes_on_the_results": {"doubts": ["The host has changed its form, which the added resistance includes. With the guests taken out again, r²SCAN relaxes it to 0.33 eV a repeat above the clean form, where it has 0.434 fΩ m² against the clean form's 0.414."]}, "run_times": ["search for the boundary's low forms, on the learned potentials NEP89, PET-MAD-XS and PET-MAD, 3 runs: 3,904 to 3,953 s each on 32 vCPUs (AMD EPYC, Intel Xeon).", "anneals by molecular dynamics, and relaxations with a learned potential, and not DFT (236 atoms): 717 s on one shared H100.", "r²SCAN relaxation of a form of the boundary, in our DFT code, 11 runs (236 to 238 atoms): 17 to 33 s each on one H200.", "r²SCAN single points of the grains' perfect crystals, in our DFT code, 2 runs (1 atoms): 9 to 11 s each on one H200.", "r²SCAN relaxation of the clean boundary, in our DFT code (234 atoms): 13 s on one H200.", "relaxations of the guest in the perfect crystal's holes, on the learned potential PET-MAD (145 atoms): 76 s on 32 vCPUs (AMD EPYC).", "r²SCAN relaxation of the guest in the perfect crystal, in our DFT code, 3 runs (144 to 145 atoms): 12 to 27 s each on one H200.", "r²SCAN single point of the perfect supercell, in our DFT code, 2 runs (144 atoms): 12 to 71 s each on one H200.", "r²SCAN single point of the guest in the perfect crystal, in our DFT code (145 atoms): 108 s on one H200.", "PBEsol relaxation of the bulk, in our DFT code (1 atoms): 6 s on 16 vCPUs (AMD EPYC).", "PBEsol single point of the guest in the perfect crystal, in our DFT code (145 atoms): 65 s on one H200.", "PBEsol single point of the perfect supercell, in our DFT code (144 atoms): 40 s on one H200.", "RPBE relaxation of the bulk, in our DFT code (1 atoms): 6 s on 16 vCPUs (AMD EPYC).", "RPBE single point of the guest in the perfect crystal, in our DFT code (145 atoms): 72 s on one H200.", "RPBE single point of the perfect supercell, in our DFT code (144 atoms): 49 s on one H200.", "r²SCAN single point of the bicrystal with its guests, in our DFT code (236 atoms): 95 s on one H200.", "PBEsol single point of the bicrystal with its guests, in our DFT code (236 atoms): 52 s on one H200.", "PBEsol single points of the grains' perfect crystals, in our DFT code (1 atoms): 9 s on one H200.", "RPBE single point of the bicrystal with its guests, in our DFT code (236 atoms): 47 s on one H200.", "RPBE single points of the grains' perfect crystals, in our DFT code (1 atoms): 26 s on one H200.", "r²SCAN single point of the bicrystal, in our DFT code (234 atoms): 86 s on one H200.", "PBEsol single point of the bicrystal, in our DFT code (234 atoms): 45 s on one H200.", "RPBE single point of the bicrystal, in our DFT code (234 atoms): 47 s on one H200.", "r²SCAN transmission in our DFT code, 3 runs (351 to 353 atoms): 336 to 348 s each on one H200.", "PBEsol transmission in our DFT code, 2 runs (352 to 353 atoms): 301 to 308 s each on one H200.", "LAK transmission in our DFT code, 2 runs (352 to 353 atoms): 367 to 393 s each on one H200.", "r²SCAN relaxation of the boundary with its guests taken out again, in our DFT code (232 atoms): 25 s on one H200."]}